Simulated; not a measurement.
{"material": "Yb on InAs(001)", "family": "semiconductors under one contact", "design": {"semiconductor": "InAs", "face": "(001)", "contact": "Yb"}, "name": "Yb on InAs(001)", "semiconductor": "InAs", "semiconductor_face": "(001)", "contact": "Yb", "contact_structure": "fcc", "contact_space_group": "Fm-3m", "spin": "none, so any magnetic order is left out", "terminating_element": null, "segregated_element": null, "method": "Periodic cells of alternating semiconductor and contact, each with two interfaces and its own orientation of the contact, which takes the strain. The learned potential PET-MAD chose each cell's endings and arrangement. Our DFT code then relaxed all but the semiconductor's middle in r²SCAN (PAW, 480 eV). A barrier joins r²SCAN's Fermi level to the bulk's HSE06 band edges through the electrostatic potential in that middle, with spin–orbit coupling in the valence edge. It and the interface energy are means of the cell's two interfaces. The interface energy is against the bulk semiconductor and the strained contact, whose strain energy is r²SCAN's, at the chemical potentials given, which are in the middle of any range that is left free, and against the pure element for any added atoms. What any stress in that crystal adds to their difference is taken out. The comparison with measurements doesn't test that strain energy. The interface energy with no reservoir has each cell at the potentials that favour it least, of those that the two crystals allow. A relaxation has settled once its forces are under 0.12 eV/Å and the next step promises under 0.03 eV, or once they are under 0.35 eV/Å and two steps have gained under 0.03 eV.", "check_against_measurements": {"summary": "The calculated electron barriers were compared with 84 published values, for cleanly laid metals and a few silicides on 16 semiconductors, and their difference between two semiconductors under one contact was 0.42 eV off (root mean square), or 0.38 eV without two partly finished cases. Diamond, SiC, GaN and ZnO were then set aside, as their barriers had been 0.6 to 1.2 eV off in separate checks of changing the contact, and on the other eleven it was 0.30 eV off, against 0.58 eV for predicting none, with barriers that were 0.16 eV too low on average, and nearly 0.4 eV on ZnS, ZnTe and CdTe. The difference between two contacts on one III–V crystal was worse than predicting none, and so was that between two nitrides or other such compounds on Si or Ge. On Ge, counting a later comparison, six of the seven contacts that were calculated under 0.35 eV measure 0.49 to 0.60. The ordered alloys, InAs, GaSb, AlSb, AlP, BP, BAs, BeTe, CdSe, the polar faces of CdS, compound contacts on any of these but Si and Ge, hole barriers, interface energies and the effect of changing the face are unchecked.", "properties": {"electron barrier": {"bar": "missed, with an error in a change of 0.42 eV, against a bar of 0.40 and 1.50 for predicting no change, once two partly finished cases are counted", "least_change_taken_as_resolved": "0.45 eV"}}, "failed": {"a barrier's change between two contacts on one III–V crystal": "an error in a change of 0.22 eV, against a bar of 0.40 and 0.17 for predicting no change", "a barrier's change between two nitrides or other such compounds on Si or Ge": "an error in a change of 0.36 eV, against a bar of 0.40 and 0.26 for predicting no change"}}, "notes": ["arsenic's chemical potential is against its layers as r²SCAN relaxed them, which lie much further apart than in grey arsenic", "every interface is clean and at 0 K; the search lets the outer 3 to 4 Å of each crystal mix, which for a reactive metal can take up most or all of the contact, as that may be only 11 Å thick", "the search is short and can miss the lowest arrangement, and the barriers have no image lowering or band bending", "the k-mesh is shifted to leave out the zone's centre, so states at a band's very edge aren't sampled; a negative barrier means that the Fermi level lies in the band, and its size is rough", "VASP supplied the band edges' small steps from the k-mesh to the true extrema, and the spin–orbit shift"], "caution": "Some of these results are doubtful; see the notes after them.", "electron_barrier_eV": -0.86, "hole_barrier_eV": 1.11, "hse06_band_gap_eV": 0.25, "interface_energy_J_per_m2": -2.98, "interface_energy_with_no_reservoir_J_per_m2": -2.65, "values_are": "means over the cells", "cells_without_a_result": 0, "barrier_standard_error_eV": 0.14, "barrier_standard_error_is": "from the 0.14 eV by which such a contact's cells usually scatter", "chemical_potentials_against_the_elements_eV": {"In": -0.39, "As": -0.39, "Yb": 0.0}, "cells": [{"contact_face": "(111)", "contact_strains_percent": [-0.3, -4.1], "area_angstrom2": 56.0, "formula": "As30In24Yb25", "electron_barrier_eV": -0.86, "hole_barrier_eV": 1.11, "interface_energy_J_per_m2": -2.98, "rough_electron_barriers_at_the_semiconductors_upper_and_lower_faces_from_the_field_in_its_middle_eV": [-0.76, -0.96], "k_mesh": [6, 4, 1], "largest_force_eV_per_angstrom": 0.056, "relaxation_settled": true, "thickest_mixed_layer_angstrom": 6.7, "contact_atoms": 25, "contact_atoms_over_3.6_angstrom_from_the_semiconductors": 5, "structure_from_the_learned_potential": {"lattice_angstrom": [[4.319, 4.319, 0.0], [-8.638, 4.319, 0.0], [-4.296, 1.261, 43.832]], "species": ["As", "As", "As", "Yb", "Yb", "Yb", "In", "As", "Yb", "In", "In", "Yb", "Yb", "As", "As", "As", "In", "In", "In", "As", "As", "As", "In", "In", "In", "As", "As", "As", "In", "In", "In", "As", "As", "As", "In", "In", "In", "As", "As", "As", "In", "In", "In", "As", "As", "As", "In", "In", "In", "As", "As", "As", "Yb", "In", "In", "In", "As", "As", "Yb", "Yb", "Yb", "As", "As", "As", "Yb", "Yb", "Yb", "Yb", "Yb", "Yb", "Yb", "Yb", "Yb", "Yb", "Yb", "Yb", "Yb", "Yb", "Yb"], "cartesian_positions_angstrom": [[-5.575, 5.063, -17.488], [3.253, 4.951, -16.386], [-1.006, 4.793, -15.8], [1.476, 2.563, -15.383], [-3.34, 6.886, -16.219], [-3.001, 2.508, -14.951], [-0.584, 0.494, -13.597], [-4.582, 6.415, -13.539], [-1.668, 5.435, -12.93], [-6.179, 4.291, -13.16], [-2.973, 1.918, -11.766], [0.347, 2.252, -11.01], [-4.366, 6.515, -10.622], [-2.158, 4.228, -10.204], [2.243, 4.36, -9.989], [-6.49, 4.286, -10.118], [-4.297, 4.106, -8.495], [-0.01, 4.417, -8.476], [0.075, 0.095, -8.237], [-4.31, 6.395, -6.978], [0.006, 2.284, -6.871], [-0.009, 6.442, -6.855], [-2.16, 2.16, -5.344], [-2.16, 6.478, -5.344], [2.16, 2.16, -5.344], [-2.16, 4.319, -3.818], [-6.478, 4.319, -3.818], [2.16, 4.319, -3.818], [-4.319, 8.638, -2.29], [0.0, 4.319, -2.29], [-4.319, 4.319, -2.29], [0.0, 2.16, -0.764], [-4.319, 2.16, -0.764], [-4.319, 6.478, -0.764], [-2.16, 6.478, 0.764], [-6.478, 6.478, 0.764], [-2.16, 2.16, 0.764], [-6.478, 4.319, 2.29], [2.16, 4.319, 2.29], [-2.16, 4.319, 2.29], [0.0, 4.319, 3.818], [-4.319, 4.319, 3.818], [0.0, 0.0, 3.818], [-4.319, 2.16, 5.344], [-4.319, 6.478, 5.344], [0.0, 2.16, 5.344], [-6.464, 6.535, 6.837], [-2.176, 2.121, 6.835], [-2.159, 6.49, 6.879], [-6.593, 4.36, 8.481], [2.16, 4.325, 8.609], [-2.023, 4.3, 8.465], [-0.034, 2.153, 9.66], [0.008, 5.593, 9.899], [-4.296, 4.301, 9.874], [-4.286, 7.342, 9.857], [-4.216, 4.329, 12.529], [-0.009, 4.132, 12.262], [-2.058, 6.503, 12.709], [-6.303, 6.49, 12.549], [-2.226, 2.042, 12.762], [-4.218, 8.736, 12.279], [-2.067, 1.991, 15.758], [-6.299, 2.262, 15.849], [-3.094, 6.283, 18.621], [-3.764, 2.326, 18.128], [-8.682, 4.156, 15.372], [-4.148, 4.386, 15.368], [-0.062, 4.223, 15.362], [-3.663, 6.899, 22.401], [-4.653, 3.584, 21.448], [-1.385, 0.352, 20.137], [-6.795, 5.809, 18.452], [-0.869, 4.109, 20.858], [-4.54, 7.854, 25.726], [-5.163, 4.152, 25.468], [1.872, 5.717, 23.661], [1.254, 1.982, 23.187], [-1.516, 4.738, 24.833]]}, "structure_relaxed_in_r2scan": {"lattice_angstrom": [[4.319, 4.319, 0.0], [-8.638, 4.319, 0.0], [-3.772, 0.953, 42.444]], "species": ["As", "As", "As", "Yb", "Yb", "Yb", "In", "As", "Yb", "In", "In", "Yb", "Yb", "As", "As", "As", "In", "In", "In", "As", "As", "As", "In", "In", "In", "As", "As", "As", "In", "In", "In", "As", "As", "As", "In", "In", "In", "As", "As", "As", "In", "In", "In", "As", "As", "As", "In", "In", "In", "As", "As", "As", "Yb", "In", "In", "In", "As", "As", "Yb", "Yb", "Yb", "As", "As", "As", "Yb", "Yb", "Yb", "Yb", "Yb", "Yb", "Yb", "Yb", "Yb", "Yb", "Yb", "Yb", "Yb", "Yb", "Yb"], "cartesian_positions_angstrom": [[-5.328, 5.457, -17.205], [3.492, 5.19, -16.177], [-0.961, 4.964, -15.435], [1.626, 2.737, -15.183], [-3.332, 7.054, -15.804], [-2.963, 2.539, -14.833], [-0.432, 0.763, -13.436], [-4.486, 6.66, -13.276], [-1.674, 5.72, -12.695], [-6.116, 4.481, -13.213], [-2.903, 1.822, -11.778], [0.262, 2.132, -10.68], [-4.461, 6.445, -10.471], [-2.144, 4.151, -10.244], [2.212, 4.246, -9.963], [-6.54, 4.178, -10.223], [-4.326, 3.995, -8.597], [-0.048, 4.423, -8.493], [0.055, 0.0, -8.211], [-4.309, 6.309, -6.959], [0.002, 2.244, -6.877], [-0.01, 6.424, -6.836], [-2.16, 2.16, -5.344], [-2.16, 6.478, -5.344], [2.16, 2.16, -5.344], [-2.16, 4.319, -3.818], [-6.478, 4.319, -3.818], [2.16, 4.319, -3.818], [-4.319, 8.638, -2.29], [0.0, 4.319, -2.29], [-4.319, 4.319, -2.29], [0.0, 2.16, -0.764], [-4.319, 2.16, -0.764], [-4.319, 6.478, -0.764], [-2.16, 6.478, 0.764], [-6.478, 6.478, 0.764], [-2.16, 2.16, 0.764], [-6.478, 4.319, 2.29], [2.16, 4.319, 2.29], [-2.16, 4.319, 2.29], [0.0, 4.319, 3.818], [-4.319, 4.319, 3.818], [0.0, 0.0, 3.818], [-4.319, 2.16, 5.344], [-4.319, 6.478, 5.344], [0.0, 2.16, 5.344], [-6.466, 6.533, 6.891], [-2.174, 2.125, 6.882], [-2.16, 6.49, 6.932], [-6.625, 4.373, 8.524], [2.152, 4.341, 8.63], [-2.02, 4.286, 8.511], [-0.022, 2.181, 9.709], [-0.001, 5.586, 9.957], [-4.318, 4.321, 9.906], [-4.331, 7.388, 9.945], [-4.277, 4.33, 12.556], [-0.018, 4.073, 12.29], [-2.13, 6.516, 12.644], [-6.327, 6.491, 12.617], [-2.272, 2.064, 12.718], [-4.256, 8.798, 12.358], [-2.181, 2.036, 15.592], [-6.414, 2.232, 15.592], [-3.022, 6.188, 18.248], [-3.721, 2.379, 17.962], [-8.686, 4.286, 15.329], [-4.258, 4.329, 15.319], [-0.18, 4.287, 15.247], [-3.61, 6.76, 21.629], [-4.559, 3.388, 21.168], [-1.492, 0.32, 20.033], [-6.566, 5.474, 18.815], [-0.912, 4.059, 20.434], [-4.324, 7.84, 24.715], [-5.002, 4.219, 24.627], [1.825, 5.783, 23.384], [1.243, 1.977, 22.659], [-1.471, 4.841, 23.982]]}}], "notes_on_the_results": {"notes": ["in cell 1 the two interfaces together are rich in the semiconductor's anions, as the search could choose among a face's endings and add atoms; a real contact with fewer to draw on could have another barrier", "Yb's 4f shell is in the valence; the metal's lattice, and so the strain energy that the interface energy rests on, depends on how that shell is treated", "a thin film of so reactive a metal may not keep the strain whose energy is taken out of the interface energy, and that strain energy is worth about 0.03 J/m², or 1% of the interface energy", "at electron barriers under 0.11 eV the Fermi level is inside r²SCAN's own conduction band, whose electrons may hold the barrier up", "in its cell the two crystals have mixed, so the interface isn't abrupt: the barrier there is that of the mixed layer found, and not of the contact's own crystal and face, and the interface energy includes the heat of that reaction, as far as this thin cell and short search let it go", "the search could add or remove atoms at the chemical potentials given, as if from a reservoir, and the interface energy includes what that gained; had the two crystals been their only source, with pure elements left over, the same cells would give −2.65 J/m², or less if those elements reacted in turn", "in cell 1 the thin contact has sheared, changed its structure or lost its order, as most atoms in its middle have left its crystal's sites, and the interface energy includes what that gained", "the learned potential has this contact's own cell up to 9% from r²SCAN's, so its choice of cells is less sure"]}, "run_times": ["structure search with the learned potential PET-MAD, 2 runs (79 to 100 atoms): 572 to 645 s each on 16 vCPUs (AMD EPYC).", "r²SCAN relaxation in our DFT code (79 atoms): 4,534 s on 16 vCPUs (Intel Xeon).", "r²SCAN single point in our DFT code (79 atoms): 4,104 s on 16 vCPUs (Intel Xeon).", "r²SCAN relaxation of the bulk contact, strained and unstrained, in our DFT code (1 atoms): 69 s on 4 vCPUs (Intel Xeon)."]}